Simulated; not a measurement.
{"formula": "SrSiP2", "space_group": "C2/c", "property": "Bader charges", "method": {"name": "r²SCAN, with Bader's analysis of the density", "program": "our DFT code", "known_error": "In our tests on over 100 crystals, our DFT code's and VASP's mean charges of an element differed by 0.01 e in the median, and by about 0.3 e at most, in perchlorates, where our DFT code's match a calculation with all the electrons."}, "notes": ["A Bader charge is not an oxidation state: in a salt it's usually smaller, and in an alloy it also counts how the atoms share the space.", "Our own script averages the atoms' charges, and gives any maximum of the density on a bond between two like atoms of a non-metal or metalloid to those atoms.", "The remaining notes are on the crystal's structure and ground state.", "The gap in r²SCAN is typically 20 to 30% too narrow, by our tests."], "structure": {"cell": {"a": 10.334, "b": 10.321, "c": 14.067, "beta": 100.64}, "sites": [["Sr", "8f", 0.027, 0.1792, 0.391], ["Sr", "8f", 0.2078, 0.4475, 0.115], ["Si", "8f", 0.1026, 0.1885, 0.6613], ["Si", "8f", 0.1451, 0.4365, 0.838], ["P", "4e", 0, 0.4273, 0.25], ["P", "4e", 0, 0.9421, 0.25], ["P", "8f", 0.0382, 0.3209, 0.9361], ["P", "8f", 0.1993, 0.0564, 0.5664], ["P", "8f", 0.2425, 0.1908, 0.2477]], "relaxed_in": "r²SCAN", "starting_structure": "a calculated one from the Alexandria database"}, "values": {"mean_charges_e": {"Sr": 1.48, "Si": 2.1, "P": -1.79}, "mean_basin_volumes_Å3": {"Sr": 19.6, "Si": 8.6, "P": 32.0}}, "ground_state": {"method": "r²SCAN", "program": "our DFT code", "energy_above_hull_meV_per_atom": 0, "magnetic_order": "none"}, "run_times": {"this_property": ["Our DFT code, r²SCAN single point with Bader charges (32 atoms, 50 k-points): 36 s on 16 vCPUs (Intel Xeon)."]}}